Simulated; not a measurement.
{"formula": "CuFe2Ti3(PO4)6", "space_group": "P1", "property": "relaxed structure and formation energy", "method": {"name": "r²SCAN+U (U = 2.5 eV on Fe and 1.4 eV on Ti)", "program": "dft", "known_error": "On oxides and halides with a U in our tests, it missed measured formation enthalpies by 0.03 eV per atom and volumes by 1% on average. Its competing phases and elements may have used any of our builds. Put on one zero, their energies agreed within 0.13 meV per atom in nine of ten, but about one magnetic run in fifty ended in another state."}, "notes": ["A learned potential took the relaxation's first steps, and DFT finished it. No distortion of lower symmetry was looked for, except any that an order of spins or orbitals brings, so the crystal may be unstable against one.", "The hull is built from a list of measured and predicted phases of these elements, in the same method. Most of those were relaxed by a learned potential and then loosely by DFT, which in a few left the potential's cell as it was.", "The energies of the metals with a U, and of O₂, F₂ and Cl₂, each have a shift that is fitted to measured formation enthalpies.", "A label such as Fe1 counts that element's sites, in the structure's order.", "The formation energy is relative to fcc Cu, Fe's fitted energy, Ti's fitted energy, black P (measured enthalpies usually start from red P or else from white P, which lies higher) and O₂'s fitted energy.", "r²SCAN binds monovalent Cu in oxides too weakly against divalent Cu and the metal, by about 0.1 eV for each Cu atom in our test against measurement. So it makes Cu₂O unstable against CuO and Cu, though the real one is stable.", "r²SCAN+U can choose the wrong magnetic order, or give one to a crystal that really has none.", "With a U, an order of the d orbitals can distort a crystal far more than it really does."], "caution": "Some of these results are doubtful; see the notes after them.", "values": {"formation_energy_eV_per_atom": -2.519, "energy_above_hull_meV_per_atom": 33, "band_gap_eV": 1.08, "gap_is_direct": false, "least_direct_gap_eV": 1.09, "density_g_per_cm3": 3.37, "volume_Å3_per_atom": 12.16, "magnetic_order": "ferrimagnetic", "kind_of_order_is_decided_in_this_method": false, "net_moment_μB_per_formula_unit": 7.0, "dimensions_of_bonding": 3, "is_polar": true, "nearest_neighbours_Å": {"P–O": 1.48, "Ti–O": 1.86, "Cu–O": 1.9, "Fe–O": 2.05}, "neighbours": {"Cu": "6 O at 1.90 to 2.33 Å [CuO₆ octahedron, uneven bonds, angles 77 to 107°]", "Fe1": "6 O at 2.13 to 2.25 Å", "Fe2": "6 O at 2.05 to 2.25 Å", "Ti1 and Ti2": "6 O at 1.86 to 2.10 Å [TiO₆ octahedron, uneven bonds, angles 76 to 98°]", "Ti3": "6 O at 1.86 to 2.04 Å [TiO₆ octahedron, angles 80 to 97°]", "P1, P2, P3, P4, P5 and P6": "4 O at 1.48 to 1.56 Å", "O1 and O17": "1 P at 1.51 Å, 1 Fe at 2.05 to 2.11 Å and 1 Cu at 2.17 to 2.33 Å", "O2, O11, O12, O15, O16, O18, O19, O20 and O22": "1 P at 1.55 to 1.56 Å, 1 Ti at 1.98 to 2.10 Å and 1 Fe at 2.13 to 2.25 Å", "O3, O8 and O21": "1 P at 1.48 to 1.49 Å and 1 Cu at 1.90 to 2.00 Å (P–O–Cu 145 to 149°)", "O4, O5, O6, O7, O9, O10, O13, O14 and O23": "1 P at 1.53 to 1.56 Å and 1 Ti at 1.86 to 1.90 Å (P–O–Ti 151 to 160°)", "O24": "1 P at 1.52 Å, 1 Cu at 1.98 Å and 1 Fe at 2.20 Å"}, "shortest_distances_of_other_pairs_Å": {"Cu–Fe": 2.9, "Fe–Ti": 2.97}, "lowest_mixture_of_other_formulas": [{"formula": "FeTi4(PO4)6", "space_group": "R-3", "share_of_atoms": 0.729, "formation_energy_eV_per_atom": -2.76, "structure_is_from": "the Materials Project"}, {"formula": "Cu2Fe5(PO4)6", "space_group": "P-1", "share_of_atoms": 0.257, "formation_energy_eV_per_atom": -2.103, "structure_is_from": "the Materials Project"}, {"formula": "Cu", "share_of_atoms": 0.014}], "energy_above_that_mixture_meV_per_atom": 33}, "structure": {"cell": {"a": 8.417, "b": 8.418, "c": 8.536, "alpha": 90.88, "beta": 119.35, "gamma": 118.56}, "sites": [["Cu", "1a", 0, 0, 0], ["Fe", "1a", 0.7081, 0.6371, 0.3486], ["Fe", "1a", 0.709, 0.1304, 0.8484], ["Ti", "1a", 0.4111, 0.7816, 0.199], ["Ti", "1a", 0.418, 0.2776, 0.7042], ["Ti", "1a", 0.9949, 0.4917, 0.492], ["P", "1a", 0.2, 0.8898, 0.8044], ["P", "1a", 0.2067, 0.3893, 0.8921], ["P", "1a", 0.4914, 0.6773, 0.5915], ["P", "1a", 0.4989, 0.188, 0.3925], ["P", "1a", 0.9022, 0.5938, 0.0911], ["P", "1a", 0.9127, 0.0896, 0.3047], ["O", "1a", 0.0171, 0.2363, 0.8944], ["O", "1a", 0.0359, 0.7284, 0.6094], ["O", "1a", 0.0733, 0.9471, 0.8372], ["O", "1a", 0.1174, 0.4688, 0.733], ["O", "1a", 0.1333, 0.6437, 0.1565], ["O", "1a", 0.1349, 0.134, 0.4716], ["O", "1a", 0.2525, 0.6128, 0.5021], ["O", "1a", 0.2969, 0.1725, 0.2435], ["O", "1a", 0.3184, 0.8244, 0.9658], ["O", "1a", 0.3281, 0.3214, 0.8537], ["O", "1a", 0.3855, 0.0497, 0.7927], ["O", "1a", 0.3864, 0.5526, 0.0853], ["O", "1a", 0.5121, 0.0194, 0.3402], ["O", "1a", 0.5117, 0.5147, 0.6583], ["O", "1a", 0.5278, 0.1889, 0.5871], ["O", "1a", 0.5345, 0.692, 0.4334], ["O", "1a", 0.6384, 0.8678, 0.745], ["O", "1a", 0.6965, 0.3839, 0.431], ["O", "1a", 0.7331, 0.8941, 0.2856], ["O", "1a", 0.7369, 0.3942, 0.9335], ["O", "1a", 0.8657, 0.7436, 0.0285], ["O", "1a", 0.8699, 0.5678, 0.2566], ["O", "1a", 0.8848, 0.2461, 0.355], ["O", "1a", 0.8903, 0.0873, 0.1164]], "relaxed_in": "r²SCAN+U (U = 2.5 eV on Fe and 1.4 eV on Ti)", "before_relaxation": {"source": "a calculated one from the Materials Project", "space_group": "R3", "cell": {"a": 8.682, "c": 20.704}, "sites": [["Cu", "3a", 0, 0, 0], ["Fe", "3a", 0, 0, 0.1415], ["Fe", "3a", 0, 0, 0.644], ["Ti", "3a", 0, 0, 0.2874], ["Ti", "3a", 0, 0, 0.5005], ["Ti", "3a", 0, 0, 0.7903], ["P", "9b", 0.0004, 0.2942, 0.8969], ["P", "9b", 0.0008, 0.7065, 0.395], ["O", "9b", 0.0002, 0.2052, 0.9586], ["O", "9b", 0.0118, 0.18, 0.5657], ["O", "9b", 0.0173, 0.8221, 0.4545], ["O", "9b", 0.0216, 0.8302, 0.0722], ["O", "9b", 0.1462, 0.6704, 0.0009], ["O", "9b", 0.1467, 0.4772, 0.5024], ["O", "9b", 0.168, 0.4839, 0.887], ["O", "9b", 0.1711, 0.69, 0.3876]]}}, "notes_on_the_results": {"notes": ["The lowest orders that were compared lie within 1 meV per magnetic atom of each other, so in this method the crystal would order only below about 10 K, if at all, unless other pairs of spins couple more strongly.", "The crystal's relaxation began in space group R3 with 36 atoms in the primitive cell, and didn't keep that symmetry.", "Through its 6 O, Cu shares a face with 1 Fe, and corners with 6 P. Through its 6 O, Fe1 shares faces with 2 Ti, and corners with 6 P. Through its 6 O, Fe2 shares faces with 1 Cu and 1 Ti, and corners with 6 P. Through its 6 O, each Ti shares a face with 1 Fe, and corners with 6 P. Through its 4 O, each P shares corners with 1 Cu, 2 Fe and 3 Ti.", "No other structure of this formula was found to lie lower.", "The magnetic order is undecided, since the lowest states are too close to rank with confidence.", "Occupations of the d shells' natural orbitals, out of 1 for each spin, with U = 2.5 eV on Fe and 1.4 eV on Ti: Fe2, majority 1.00 × 2, 0.99 × 3 and minority 0.98, 0.09, 0.07, 0.03, 0.02; Fe1, majority 1.00 × 2, 0.99 × 3 and minority 0.98, 0.10, 0.06, 0.02 × 2; Ti2, 0.28, 0.27, 0.18, 0.17, 0.14 in both spins; Ti3, 0.28, 0.27, 0.18, 0.17, 0.15 in both spins. Other sites are left out.", "The electrons with a U may settle in several states, and this is the lowest that a search found in this cell. The orbitals with a U have less symmetry than the starting structure, and the atoms were free to follow.", "The band gap is indirect, from the zone-boundary point k = (0.5, −0.5, 0) to the zone-boundary point k = (0, 0.5, −0.5). Both edges of the gap belong to the majority spin. The least direct gap within one spin lies at the zone-boundary point k = (0, 0.5, −0.5). Here k is in the reciprocal axes of the conventional cell.", "The crystal has moments on Cu, which has no U, and in our tests on such compounds the gap in r²SCAN+U was typically a third of HSE06's."]}, "run_times": {"relaxation_and_ground_state": ["The learned potential PET-OMat, first guess at the structure, which DFT may not use (36 atoms): 11 s on 4 vCPUs (AMD EPYC).", "r²SCAN+U single point (36 atoms, 3×3×3 k-mesh, spin-polarised): 1.8 min on 16 vCPUs (AMD EPYC).", "r²SCAN+U search for the lowest filling of the orbitals, 3 runs (36 atoms, spin-polarised, light settings): from 6.0 min (8 k-points) to 26 min (9 k-points) on 4 vCPUs (AMD EPYC), summing to 46 min.", "r²SCAN+U single point, 33 runs: from 14 s (36 atoms, 3×3×3 k-mesh, light settings) to 4.3 min (72 atoms, 60 k-points, spin-polarised) on 16 vCPUs (AMD EPYC), summing to 39 min.", "r²SCAN+U relaxation, 2 runs (36 atoms, spin-polarised): 2.5 min (3×3×3 k-mesh, 12 steps) and 6.7 min (50 k-points, 10 steps) on 16 vCPUs (AMD EPYC).", "r²SCAN+U single point with band energies, 2 runs (36 atoms, 120 k-points, spin-polarised): 2.4 min (bands at 60 k-points) and 3.6 min (bands at 122 k-points) on 16 vCPUs (AMD EPYC).", "Together these used 18 vCPU-hours."]}}